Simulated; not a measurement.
{"formula": "YAgTe2", "space_group": "P-42_1m", "property": "point defect", "of": {"defect": "Zr on Y's site"}, "method": {"name": "DD-RSH-CAM supercell at one k-point, with the atoms held where r²SCAN+rVV10 left them after a search in PBEsol, and corrected for its size", "program": "VASP 6.6.1, with our DFT code for the band gap and the permittivities, and pydefect 0.10.1 for the correction", "known_error": "Seventeen donors' levels were 0.19 eV from measured ones on average, but the six deeper than 0.1 eV were 0.4 off and the worst 1.7."}, "notes": ["Charges from +1 to −1 were calculated, in a supercell of 48 atoms whose images lie 10.1 Å apart. There, at one mean-value k-point, away from Γ, VASP relaxed eleven defect structures with PBEsol, and then, with r²SCAN+rVV10, the best at each charge that the defect held. A relaxation stops, often at its first step in the second functional, once it is predicted to gain under 4 meV more in the first or 8 meV in the second, and that gain is counted. One that runs out of steps may have up to 50 meV left. The size correction (after Kumagai and Oba) uses a static permittivity of 16.3 to 17.8 by axis.", "Where Zr has a partly filled d or f shell, its levels are less sure, since its structures and spins come from semilocal functionals, and a hybrid too can misplace such a shell.", "Each charge's spin was chosen at a k-point that splits degenerate levels, and in PBEsol unless another came close there, so a higher one may be the true one. Only the nearest neighbours are listed, so longer bonds may be left out.", "The remaining notes are on the crystal's structure and ground state.", "r²SCAN+rVV10 puts Cu's and Ag's filled d levels too high, so such a compound's gap is typically 0.6 to 1.1 eV too narrow, and can close."], "caution": "Some of these results are doubtful; see the notes after them.", "values": {"host_band_gap_eV": 1.51, "stable_charges": [1, 0, -1], "transition_levels": [{"charges": "+1/0", "above_valence_band_eV": 0.75, "below_conduction_band_eV": 0.76}, {"charges": "0/-1", "above_valence_band_eV": 1.48, "below_conduction_band_eV": 0.04}]}, "structure": {"cell": {"a": 7.114, "c": 4.633}, "sites": [["Ag", "2a", 0, 0, 0], ["Y", "2c", 0, 0.5, 0.2001], ["Te", "4e", 0.2026, 0.7026, 0.7129]], "relaxed_in": "r²SCAN+rVV10", "starting_structure": "a calculated one from the Materials Project"}, "ground_state": {"method": "r²SCAN+rVV10", "program": "our DFT code", "energy_above_hull_meV_per_atom": 2, "magnetic_order": "none"}, "notes_on_the_results": {"notes": ["VASP then ran DD-RSH-CAM on four of the defect's structures and on the perfect cell, with the atoms held. Those are the states that were stable in r²SCAN or might become so, with any other spin that lay lowest in PBEsol but that neither of the two could hold, and the hybrid hasn't tested any other charge. The valence-band top is the perfect cell's highest level, moved by r²SCAN's step from its k-point to the true top, and the gap of 1.5 eV is DD-RSH-CAM's by our DFT code. These values leave out spin–orbit coupling, which narrows the ground state's gap by 0.03 eV. DD-RSH-CAM's share of exact exchange falls from 100% at short range to 10% at long range, which is the inverse of the crystal's electronic permittivity, and is half way between at 0.4 Å.", "As the Fermi level rises through the gap, the defect's charge goes from +1 to 0, then −1. (+1/0) lies 0.75 eV above the valence-band top and 0.76 eV below the conduction-band bottom. (0/−1) lies 1.48 eV above the valence-band top and 0.04 eV below the conduction-band bottom.", "Counting from the valence-band top, the study from r²SCAN+rVV10's energies, in HSE06's gap of 1.4 eV, has (+1/0) at 0.77 eV; (0/−1) at 1.38 eV. That puts (+1/0) 0.68 eV and (0/−1) 0.07 eV below HSE06's conduction-band bottom.", "At a charge of +1, it has 6 Te at 2.88 to 3.04 Å and 4 Ag at 3.65 to 3.71 Å, where Y had 6 Te at 3.02 to 3.13 Å and 4 Ag at 3.68 Å. At a charge of 0, with one unpaired electron and 83% of the atoms' spin on one Zr, it has 6 Te at 2.94 to 3.07 Å and 4 Ag at 3.62 to 3.70 Å, where Y had 6 Te at 3.02 to 3.13 Å and 4 Ag at 3.68 Å. At a charge of −1, with two unpaired electrons and 77% of the atoms' spin on one Zr, it has 6 Te at 2.98 to 3.05 Å and 4 Ag at 3.62 to 3.73 Å, where Y had 6 Te at 3.02 to 3.13 Å and 4 Ag at 3.68 Å.", "The level (0/−1) lies so near the conduction-band bottom that the charge −1 may not be stable.", "The remaining notes are on the crystal's structure and ground state.", "Only estimates put some other structures of this formula higher, so one may still be lower. They rest on stored DFT results in our DFT code's r²SCAN, shifted by a fit to the scale of our DFT code's r²SCAN+rVV10. Only the shift depends on structures that a learned potential relaxed."]}, "run_times": {"this_property": ["Our DFT code, r²SCAN DFPT permittivity and Born charges with their ground state (8 atoms, 90 k-points, further k-points of its own for the field's response): 39 s on 16 vCPUs (AMD EPYC).", "Our DFT code, RPA@r²SCAN dielectric matrix at one q-point with its ground state (8 atoms, 2 k-points, 978 empty bands, 150 eV screening cutoff): 17 s on 16 vCPUs (AMD EPYC).", "Our DFT code, DD-RSH-CAM single point (8 atoms, 64 k-points): 34 s on 16 vCPUs (AMD EPYC 9R45).", "Our DFT code, DD-RSH-CAM's screened stand-in single point with band energies (8 atoms, 64 k-points, bands at 2 k-points): 42 s on 16 vCPUs (AMD EPYC 9R45).", "Our DFT code, r²SCAN single point, 2 runs (8 atoms): 10 s (48 k-points) and 25 s (160 k-points) on 4 vCPUs.", "Our DFT code, r²SCAN single point with band energies, 5 runs (8 atoms): from 9 s (48 k-points, bands at 6 k-points) to 16 s (48 k-points, bands at 46 k-points) on 4 vCPUs, summing to 64 s.", "Our DFT code, HSE06 single point with band energies (8 atoms, 64 k-points, bands at 2 k-points): 65 s on 16 vCPUs (AMD EPYC).", "Our DFT code, r²SCAN DFPT Γ-point phonons, permittivity and Born charges with their ground state (8 atoms, 90 k-points, further k-points of its own for the field's response): 65 s on 16 vCPUs (AMD EPYC).", "pydefect, finite-size charge corrections, 19 runs: 2 to 4 s each on 4 vCPUs, summing to 44 s.", "Its runs, timed or not, include those on the perfect crystal, and the semilocal search for the defect's structures."]}}